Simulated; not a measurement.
{"formula": "TmAgS2", "space_group": "I4_1md", "property": "refractive index and optical absorption", "method": {"name": "r²SCAN by independent particles, moved to HSE06's gap, without excitons, local fields, phonons or spin–orbit coupling", "program": "our DFT code"}, "notes": ["The 4f electrons of Tm are held in the core, so every transition from or to them is missing, and the real crystal can absorb light below these onsets.", "The onsets share the error of HSE06's gap. In our tests on 80 compounds of Cu or Ag, HSE06 missed the measured gap by 0.35 eV on average, and was usually too narrow.", "The remaining notes are on the crystal's structure and ground state.", "A real form can lie above another if it is made at high pressure or temperature. DFT can also misrank two forms, as r²SCAN puts rutile above anatase, and hcp Co above bcc.", "Tm is calculated as trivalent, with its 4f electrons held in the core, so their moment and levels are left out. Its PAW file is pslibrary's, regenerated with an added f projector that was set by agreement with VASP.", "Tm's empty 4f level may really lie below the conduction band, and narrow the gap.", "r²SCAN puts Cu's and Ag's filled d levels too high, so such a compound's gap is typically 0.6 to 1.1 eV too narrow, and can close."], "caution": "Some of these results are doubtful; see the notes after them.", "values": {"refractive_index_at_long_wavelengths": 2.55, "electronic_permittivity": 6.53, "refractive_index_at_589_nm": 2.72, "refractive_index_at_589_nm_by_polarisation": {"across c": 2.76, "along c": 2.64}, "birefringence_at_long_wavelengths": 0.093, "birefringence_at_589_nm": 0.12, "abbe_number": null, "onset_of_direct_absorption_at_1_per_μm_eV": 3.29, "onset_above_band_gap_eV": 1.4, "onset_of_direct_absorption_at_10_per_μm_eV": 3.67, "direct_absorption_at_589_nm_per_μm": 0, "efficiency_of_an_ideal_solar_cell_0.5_μm_thick_by_direct_absorption_percent": 1.2}, "structure": {"cell": {"a": 5.354, "c": 11.871}, "sites": [["Ag", "4a", 0, 0, 0], ["Tm", "4a", 0, 0, 0.4624], ["S", "4a", 0, 0, 0.233], ["S", "4a", 0, 0, 0.6876]], "relaxed_in": "r²SCAN", "starting_structure": "a calculated one from the Materials Project"}, "ground_state": {"method": "r²SCAN", "program": "our DFT code", "energy_above_hull_meV_per_atom": 18, "magnetic_order_without_4f_moments": "none"}, "notes_on_the_results": {"notes": ["Every transition is moved up by 0.59 eV, which makes the least direct gap 3.20 eV, as in HSE06. The band gap in HSE06 is 1.89 eV, and without phonons nothing is absorbed between the two.", "The transition across r²SCAN's least direct gap, at Γ, is allowed: its Kane energy 2|p|²/m is 2.95 eV, as a mean over polarisations (0.00 across c and 8.8 along c).", "Some polarisation reaches 1 per μm at 3.21 eV, and at 3.56 eV all of them do, a spread of 0.35 eV. By axis, it is first reached at 3.56 eV across c and 3.21 eV along c.", "Up to 10 eV, the mean ε₂, smoothed, has peaks of 10 at 4.6 eV and 9.4 at 6.5 eV.", "The mean index rises by 0.1433 from 656 to 486 nm, for an Abbe number of 12.0, which doesn't count, since with phonons the crystal would absorb some of that light across its indirect gap.", "Sunlight (AM1.5G) offers 17.2 mA/cm² above the band gap of 1.89 eV, of which a film 500 nm thick on a mirror, with no reflection at its front, absorbs 0.8 by direct transitions. With only the radiative loss of a perfect absorber with that gap, a film's efficiency would be 1.2%. With so indirect a gap a real film also absorbs with a phonon's help, as silicon does, and could be far more efficient.", "The remaining notes are on the crystal's structure and ground state.", "The crystal lies 18 meV per atom above another structure of this formula, one built by analogy in space group Pnma."], "on_the_method": {"known_error": "We have no test with 4f electrons held in the core, and in our tests on 54 other crystals with direct gaps over 1.2 eV, it missed the refractive index measured below the gap by 3% on average."}}, "run_times": {"this_property": ["Our DFT code, HSE06 single point with band energies (8 atoms, 5×5×5 k-mesh, bands at 4 k-points): 82 s on 16 vCPUs (AMD EPYC).", "Our DFT code, r²SCAN single point with independent-particle optics, 2 runs (8 atoms, 147 k-points): 13 s (1 k-point for the optics, 26 empty bands) and 87 s (43 empty bands) on 4 vCPUs (AMD EPYC).", "Together these used 29 vCPU-minutes."]}}